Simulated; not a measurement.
{"formula": "Cu3AsS4", "space_group": "P-43m", "property": "Seebeck coefficient against doping and temperature", "of": {"carriers": "holes"}, "method": {"name": "Boltzmann equation at a constant relaxation time, on HSE06's bands with spin–orbit coupling, as our own script fitted them to its levels and r²SCAN's", "program": "The DFT code and BoltzTraP2 26.3.1", "known_error": "In our tests on five undoped semimetals at 300 K, it had the wrong sign in two, and missed the measured coefficients by 8 to 79 μV/K, while it gave another, Fe₂VAl, a false gap of about 1 eV. In later tests with the DFT code on ScAs and WSi₂, whose bands overlap by over 1 eV, it had the right signs, and missed their small coefficients by up to 7 μV/K. Our only test on a doped crystal whose bands overlap by over 0.1 eV in r²SCAN was Cu₃SbSe₄, which is really a semiconductor, and there it missed measured coefficients by up to 370 μV/K."}, "notes": ["BoltzTraP2 interpolated the bands from 584 k-points that symmetry leaves distinct, and misses further points near the edges by about 2 meV.", "Each mass is that of one parabolic band with as many holes and the same conductivity or Seebeck coefficient. Those are of the holes alone, and count the undoped crystal's own among them.", "While one sign of carrier conducts, the coefficient depends on how the relaxation time changes with energy, and not on its length. The second set of values has scattering in proportion to the density of states, which in doped crystals missed measurements by more, nearly always falling short, and sometimes had the wrong sign. Among undoped semimetals it had the measured sign in CoSi, NbP, NbAs, TaAs and ScAs, but on r²SCAN's bands not in Fe₂VAl.", "Doping only moves the Fermi level in the static crystal's bands, which is crude at 10²¹ per cm³. Phonon drag and polarons are left out, and whether the crystal can be so doped or so heated isn't calculated.", "The remaining notes are on the crystal's structure and ground state.", "A real form can lie above another if it is made at high pressure or temperature. DFT can also misrank two forms, as r²SCAN puts rutile above anatase, and hcp Co above bcc.", "r²SCAN puts Cu's and Ag's filled d levels too high, so such a compound's gap is typically 0.6 to 1.1 eV too narrow, and can close."], "caution": "Some of these results are doubtful; see the notes after them.", "values": {"net_doping_per_cm3": [1e+18, 1e+19, 1e+20, 1e+21], "seebeck_coefficient_microvolt_per_K": {"300 K": [35, 35, 37, 34], "600 K": [47, 48, 53, 63], "900 K": [50, 51, 58, 82]}, "seebeck_coefficient_with_scattering_by_density_of_states_microvolt_per_K": {"300 K": [-44, -42, -28, 13], "600 K": [-77, -77, -72, -5], "900 K": [-74, -74, -75, -40]}, "conductivity_over_relaxation_time_1e18_per_ohm_m_s": {"300 K": [34, 35, 37, 64], "600 K": [37, 37, 39, 64], "900 K": [40, 40, 42, 64]}, "undoped_seebeck_coefficient_microvolt_per_K": {"300 K": 35, "600 K": 47, "900 K": 50}, "undoped_seebeck_coefficient_with_scattering_by_density_of_states_microvolt_per_K": {"300 K": -44, "600 K": -77, "900 K": -74}, "undoped_conductivity_over_relaxation_time_1e18_per_ohm_m_s": {"300 K": 34, "600 K": 36, "900 K": 40}, "undoped_carriers_of_each_sign_per_cm3": {"300 K": 2.9e+20, "600 K": 3.2e+20, "900 K": 3.7e+20}, "fermi_level_below_the_valence_band_top_eV": {"300 K": [0.08, 0.08, 0.1, 0.21], "600 K": [0.06, 0.06, 0.08, 0.2], "900 K": [0.03, 0.04, 0.05, 0.18]}, "conductivity_mass_in_electron_masses": {"300 K": [0.64, 0.64, 0.64, 0.68], "600 K": [0.66, 0.66, 0.66, 0.69], "900 K": [0.69, 0.69, 0.69, 0.73]}, "seebeck_mass_in_electron_masses": {"300 K": [2.0, 2.0, 2.0, 2.0], "600 K": [2.0, 2.0, 2.0, 2.0], "900 K": [2.0, 2.0, 2.0, 2.0]}, "highest_power_factor_over_relaxation_time_1e10_W_per_m_K2_s": {"300 K": 7.4, "600 K": 25, "900 K": 43}, "doping_at_that_power_factor_per_cm3": {"300 K": 1e+21, "600 K": 1e+21, "900 K": 1e+21}, "seebeck_coefficient_at_that_power_factor_microvolt_per_K": {"300 K": 34, "600 K": 63, "900 K": 82}, "overlap_of_these_bands_eV": 0.57}, "structure": {"cell": {"a": 5.259}, "sites": [["Cu", "3c", 0, 0.5, 0.5], ["As", "1a", 0, 0, 0], ["S", "4e", 0.2525, 0.2525, 0.2525]], "relaxed_in": "r²SCAN", "starting_structure": "a calculated one from the Materials Project"}, "ground_state": {"method": "r²SCAN", "program": "dft", "energy_above_hull_meV_per_atom": 37, "magnetic_order": "none"}, "notes_on_the_results": {"notes": ["The bands are r²SCAN's, corrected by a fit to HSE06's own levels at 69 k-points. Near the edges the fit misses a point that is left out of it by about 23 meV, on average.", "The bands have an overlap of 0.57 eV, against an overlap of 0.55 eV in r²SCAN with spin–orbit coupling. A narrow gap or an overlap can change much with the method, and these results with it.", "Within 0.3 eV of their top, the valence bands have maxima at a point near k = (0.01, 0.01, 0.01) (one valley) and at Γ (one valley, shared by 2 bands, 0.02 eV lower). Here k is in the reciprocal axes of the conventional cell. Near the valence band's top the fit misses one of HSE06's own levels by 34 meV, so a valley there may be only the fit's, and the holes' masses and coefficients may be well off. Valleys with a barrier of under 15 meV between them count as one.", "If the real crystal has a gap, even HSE06 may leave it too narrow or closed, since the structure was relaxed without one, which can move the bonds that set it.", "The undoped crystal's own electrons and holes change the coefficient by 10 μV/K or more up to 10²¹ per cm³ at 300 K, up to 10²¹ at 600 K and up to 10²¹ at 900 K, and the second set's often at heavier doping and lower temperature too. Those values hang on the overlap, and on giving electrons and holes the same relaxation time.", "The undoped values hang on the overlap, and the coefficient above all on the assumption that electrons and holes have the same relaxation time. At 300, 600 and 900 K the two sets disagree even in its sign, so the bands alone don't settle it.", "The highest power factor is sought among the dopings of 10¹⁷ to 10²¹ per cm³ that give the coefficient the carriers' own sign, and leave the Fermi level within 0.5 eV of the overlap. At 300, 600 and 900 K it is still rising at one of those limits. At 300, 600 and 900 K its coefficient is under 100 μV/K in size, so the carriers' own conduction of heat would leave a poor thermoelectric.", "The remaining notes are on the crystal's structure and ground state.", "Another structure of this formula, one built by analogy with a form of Cu₃SbS₄, in space group I-42m, lies 14 meV per atom below the crystal."]}, "run_times": {"this_property": ["r²SCAN+SOC single point with band energies, 9 runs (8 atoms, 500 k-points): from 12 s (bands at 6 k-points) to 38 s (bands at 127 k-points) on 16 vCPUs (AMD EPYC), summing to 3.7 min.", "Gaussian-process model of a hybrid's correction to the bands, 5 runs: 3 to 4 s each on 4 vCPUs (AMD EPYC), summing to 19 s.", "HSE06+SOC single point with band energies, 4 runs (8 atoms, 32 k-points, light settings): from 3.9 min (bands at 15 k-points) to 5.6 min (bands at 18 k-points) on 16 vCPUs (AMD EPYC), summing to 19 min.", "BoltzTraP2, band interpolation and Boltzmann transport (8 atoms, 14 bands, 584 irreducible k-points): 14 s on 4 vCPUs (AMD EPYC).", "BoltzTraP2, band interpolation and search for valleys (8 atoms, 14 bands, 584 irreducible k-points): 13 s on 4 vCPUs (AMD EPYC).", "Together these used 6.1 vCPU-hours."]}}